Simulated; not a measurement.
{"material": "W₅Si₃ on CdTe(001)", "family": "metallic compounds on III–V and II–VI semiconductors", "design": {"semiconductor": "CdTe", "face": "(001)", "contact": "W5Si3"}, "name": "W₅Si₃ on CdTe(001)", "semiconductor": "CdTe", "semiconductor_face": "(001)", "contact": "W5Si3", "contact_structure": "W₅Si₃ type", "contact_space_group": "I4/mcm", "spin": "none, so any magnetic order is left out", "terminating_element": null, "segregated_element": null, "method": "Periodic cells of alternating semiconductor and contact, each with two interfaces and its own orientation of the contact, which takes the strain. The learned potential PET-MAD chose each cell's endings and arrangement. Our DFT code then relaxed all but the semiconductor's middle in r²SCAN (PAW, 480 eV). A barrier joins r²SCAN's Fermi level to the bulk's HSE06 band edges through the electrostatic potential in that middle, with spin–orbit coupling in the valence edge. It and the interface energy are means of the cell's two interfaces. The interface energy is against the bulk semiconductor and the strained contact, whose strain energy is the learned potential's, at the chemical potentials given, which are in the middle of any range that is left free, and against the pure element for any added atoms. That with no reservoir has each cell at the potentials that favour it least, of those that the two crystals allow. A relaxation has settled once its forces are under 0.12 eV/Å and the next step promises under 0.03 eV, or once they are under 0.35 eV/Å and two steps have gained under 0.03 eV.", "check_against_measurements": {"summary": "This method failed its comparison with measurements on such contacts. Against 47 published barriers of cleanly laid contacts on III–V crystals, nearly all pure metals and two on an antimony-covered face, it was 0.30 eV off (root mean square), and 0.19 eV too low on average. The difference between two contacts on one crystal was 0.22 eV off, which is worse than the 0.17 eV of predicting none, though the difference between two semiconductors under one metal did beat that. These compounds, the ordered alloys and interface energies are unchecked. So these values are this method's, and aren't known to be a real contact's.", "properties": {}}, "notes": ["with one cell, the barrier is that of the arrangement found, and another search could give a different one", "every interface is clean and at 0 K; the search lets the outer 3 to 4 Å of each crystal mix, which for a reactive metal can take up most or all of the contact, as that may be only 11 Å thick", "the search is short and can miss the lowest arrangement, and the barriers have no image lowering or band bending", "the k-mesh is shifted to leave out the zone's centre, so states at a band's very edge aren't sampled; a negative barrier means that the Fermi level lies in the band, and its size is rough", "VASP supplied the band edges' small steps from the k-mesh to the true extrema, and the spin–orbit shift", "the comparison with measurements above has no II–VI crystal; in a separate one, electron barriers on ZnS, ZnTe and CdTe were nearly 0.4 eV too low"], "caution": "Some of these results are doubtful; see the notes after them.", "electron_barrier_eV": 0.08, "hole_barrier_eV": 1.16, "hse06_band_gap_eV": 1.24, "interface_energy_J_per_m2": 1.41, "interface_energy_with_no_reservoir_J_per_m2": 1.57, "values_are": "means over the cells", "cells_without_a_result": 0, "barrier_standard_error_eV": 0.46, "barrier_standard_error_is": "from the difference between a cell's two interfaces", "chemical_potentials_against_the_elements_eV": {"Cd": -0.57, "Te": -0.57, "W": -0.13, "Si": -0.21}, "cells": [{"contact_face": "(100)", "contact_strains_percent": [-3.5, -6.1], "area_angstrom2": 86.1, "formula": "Cd28Si36Te29W51", "electron_barrier_eV": 0.08, "hole_barrier_eV": 1.16, "interface_energy_J_per_m2": 1.41, "rough_electron_barriers_at_the_semiconductors_upper_and_lower_faces_from_the_field_in_its_middle_eV": [0.54, -0.37], "k_mesh": [4, 4, 1], "largest_force_eV_per_angstrom": 0.019, "relaxation_settled": true, "thickest_mixed_layer_angstrom": 0.0, "contact_atoms": 87, "contact_atoms_over_3.6_angstrom_from_the_semiconductors": 70, "structure_from_the_learned_potential": {"lattice_angstrom": [[9.278, 0.0, 0.0], [0.0, 9.278, 0.0], [2.29, 2.011, 38.242]], "species": ["W", "W", "W", "W", "W", "W", "W", "W", "Si", "Si", "Si", "Si", "W", "W", "W", "W", "Si", "Si", "Si", "Si", "Te", "Te", "Te", "Te", "Cd", "Cd", "Cd", "Cd", "Te", "Te", "Te", "Te", "Cd", "Cd", "Cd", "Cd", "Te", "Te", "Te", "Te", "Cd", "Cd", "Cd", "Cd", "Te", "Te", "Te", "Te", "Cd", "Cd", "Cd", "Cd", "Te", "Te", "Te", "Te", "Cd", "Cd", "Cd", "Cd", "Te", "Te", "Te", "Te", "Cd", "Cd", "Cd", "Cd", "Te", "Te", "Te", "Te", "Cd", "Cd", "Cd", "Cd", "Te", "Si", "Si", "Si", "Si", "W", "W", "W", "W", "Si", "Si", "Si", "Si", "W", "W", "W", "W", "W", "W", "W", "Si", "Si", "Si", "Si", "W", "W", "W", "W", "W", "W", "W", "W", "Si", "Si", "Si", "Si", "W", "W", "W", "W", "Si", "Si", "W", "W", "Si", "Si", "W", "W", "W", "W", "W", "W", "Si", "Si", "Si", "Si", "W", "W", "W", "W", "W", "W", "W", "W", "Si", "Si", "Si", "Si"], "cartesian_positions_angstrom": [[6.65, 3.479, -15.642], [6.652, 8.118, -15.643], [2.651, 1.182, -15.64], [2.65, 5.821, -15.641], [9.287, 2.326, -14.921], [9.287, 6.965, -14.922], [9.29, 4.646, -14.906], [9.291, 0.007, -14.906], [4.65, 0.01, -14.584], [4.649, 4.65, -14.583], [4.655, 2.33, -14.484], [4.655, 6.97, -14.484], [2.496, 3.481, -14.154], [2.496, 8.12, -14.154], [6.805, 1.171, -14.148], [6.805, 5.81, -14.148], [7.652, 3.406, -13.285], [7.652, 8.045, -13.286], [1.645, 1.25, -13.285], [1.645, 5.89, -13.286], [2.372, 4.242, -11.432], [2.372, 8.88, -11.432], [6.903, 5.045, -11.429], [6.904, 0.405, -11.429], [9.279, 9.282, -9.868], [9.278, 4.643, -9.868], [4.638, 4.629, -9.775], [4.638, -0.01, -9.775], [9.287, 6.962, -8.235], [9.287, 2.323, -8.235], [4.649, 6.951, -8.177], [4.649, 2.312, -8.177], [6.997, 2.317, -6.524], [6.997, 6.956, -6.524], [2.306, 2.321, -6.524], [2.306, 6.96, -6.524], [6.959, 4.639, -4.92], [6.959, 9.278, -4.92], [2.32, 4.639, -4.92], [2.32, 9.278, -4.92], [0.0, 0.0, -3.28], [0.0, 4.639, -3.28], [4.639, 0.0, -3.28], [4.639, 4.639, -3.28], [0.0, 2.32, -1.64], [0.0, 6.959, -1.64], [4.639, 2.32, -1.64], [4.639, 6.959, -1.64], [2.32, 6.959, 0.0], [2.32, 2.32, 0.0], [6.959, 6.959, 0.0], [6.959, 2.32, 0.0], [2.32, 9.278, 1.64], [2.32, 4.639, 1.64], [6.959, 9.278, 1.64], [6.959, 4.639, 1.64], [4.639, 4.639, 3.28], [4.639, 0.0, 3.28], [9.278, 4.639, 3.28], [9.278, 0.0, 3.28], [4.639, 6.959, 4.92], [4.639, 2.32, 4.92], [9.278, 6.959, 4.92], [9.278, 2.32, 4.92], [6.983, 2.338, 6.466], [6.952, 6.87, 6.592], [2.29, 2.389, 6.551], [2.334, 6.907, 6.626], [6.974, 0.071, 8.14], [2.052, 0.065, 8.185], [7.045, 4.506, 8.235], [2.421, 4.593, 8.319], [4.508, 0.454, 9.445], [4.813, 3.712, 9.929], [0.075, 4.985, 9.931], [9.133, 0.526, 10.001], [5.182, 6.969, 10.25], [0.505, 3.048, 11.837], [3.865, 5.439, 11.891], [0.684, 7.748, 11.92], [3.87, 0.95, 11.93], [9.19, 5.396, 12.786], [4.801, 7.83, 12.78], [4.737, 3.245, 12.799], [9.094, 0.805, 12.787], [6.916, 2.012, 13.149], [6.953, 4.331, 13.202], [6.94, 8.975, 13.225], [7.014, 6.642, 13.188], [2.288, 2.296, 13.462], [2.301, 6.437, 13.491], [2.307, 8.993, 13.534], [4.966, 5.52, 14.252], [4.912, 0.871, 14.276], [8.922, 3.164, 14.282], [8.981, 7.792, 14.299], [3.85, 7.77, 15.148], [3.825, 3.321, 15.141], [0.752, 0.917, 15.135], [0.784, 5.356, 15.142], [7.615, 0.856, 15.594], [7.621, 5.51, 15.607], [6.267, 7.825, 15.597], [6.264, 3.172, 15.614], [1.586, 7.826, 16.207], [1.594, 3.169, 16.254], [3.012, 0.869, 16.198], [3.008, 5.521, 16.253], [8.487, 7.828, 16.774], [8.486, 3.181, 16.775], [5.39, 0.852, 16.767], [5.395, 5.501, 16.767], [0.209, 0.862, 17.637], [0.21, 5.503, 17.643], [4.393, 7.823, 17.64], [4.396, 3.183, 17.638], [2.305, 2.022, 18.435], [2.298, 6.666, 18.436], [6.939, 8.98, 18.447], [6.938, 4.341, 18.446], [2.301, 8.984, 18.419], [2.302, 4.344, 18.447], [6.937, 2.021, 18.449], [6.94, 6.661, 18.448], [0.211, 3.181, 19.21], [0.212, 7.822, 19.206], [4.392, 0.863, 19.206], [4.394, 5.504, 19.211], [8.507, 0.861, 20.104], [8.507, 5.502, 20.105], [5.373, 3.18, 20.106], [5.374, 7.82, 20.106], [3.0, 3.181, 20.659], [3.0, 7.823, 20.655], [1.602, 0.861, 20.657], [1.602, 5.502, 20.661], [6.287, 0.858, 21.275], [6.287, 5.498, 21.275], [7.595, 3.186, 21.276], [7.595, 7.825, 21.278], [3.899, 0.865, 21.682], [3.899, 5.505, 21.683], [0.705, 3.173, 21.685], [0.705, 7.813, 21.683]]}, "structure_relaxed_in_r2scan": {"lattice_angstrom": [[9.278, 0.0, 0.0], [0.0, 9.278, 0.0], [2.3, 2.039, 38.437]], "species": ["W", "W", "W", "W", "W", "W", "W", "W", "Si", "Si", "Si", "Si", "W", "W", "W", "W", "Si", "Si", "Si", "Si", "Te", "Te", "Te", "Te", "Cd", "Cd", "Cd", "Cd", "Te", "Te", "Te", "Te", "Cd", "Cd", "Cd", "Cd", "Te", "Te", "Te", "Te", "Cd", "Cd", "Cd", "Cd", "Te", "Te", "Te", "Te", "Cd", "Cd", "Cd", "Cd", "Te", "Te", "Te", "Te", "Cd", "Cd", "Cd", "Cd", "Te", "Te", "Te", "Te", "Cd", "Cd", "Cd", "Cd", "Te", "Te", "Te", "Te", "Cd", "Cd", "Cd", "Cd", "Te", "Si", "Si", "Si", "Si", "W", "W", "W", "W", "Si", "Si", "Si", "Si", "W", "W", "W", "W", "W", "W", "W", "Si", "Si", "Si", "Si", "W", "W", "W", "W", "W", "W", "W", "W", "Si", "Si", "Si", "Si", "W", "W", "W", "W", "Si", "Si", "W", "W", "Si", "Si", "W", "W", "W", "W", "W", "W", "Si", "Si", "Si", "Si", "W", "W", "W", "W", "W", "W", "W", "W", "Si", "Si", "Si", "Si"], "cartesian_positions_angstrom": [[6.669, 3.468, -15.752], [6.669, 8.105, -15.75], [2.611, 1.178, -15.752], [2.608, 5.818, -15.754], [9.279, 2.323, -14.94], [9.279, 6.962, -14.935], [9.278, 4.643, -14.941], [9.279, 0.003, -14.944], [4.639, 0.004, -14.688], [4.638, 4.642, -14.692], [4.639, 2.323, -14.581], [4.638, 6.962, -14.58], [2.457, 3.473, -14.19], [2.458, 8.113, -14.19], [6.819, 1.172, -14.192], [6.818, 5.812, -14.191], [7.578, 3.428, -13.399], [7.578, 8.066, -13.398], [1.701, 1.217, -13.399], [1.705, 5.857, -13.4], [2.359, 4.322, -11.446], [2.364, 8.963, -11.447], [6.916, 4.96, -11.449], [6.92, 0.325, -11.449], [9.28, 9.278, -9.883], [9.276, 4.641, -9.881], [4.639, 4.637, -9.799], [4.644, -0.001, -9.8], [9.278, 6.96, -8.227], [9.278, 2.32, -8.228], [4.64, 6.958, -8.182], [4.639, 2.319, -8.181], [6.981, 2.317, -6.543], [6.98, 6.956, -6.543], [2.298, 2.322, -6.543], [2.299, 6.961, -6.544], [6.959, 4.639, -4.92], [6.959, 9.278, -4.92], [2.32, 4.639, -4.92], [2.32, 9.278, -4.92], [0.0, 0.0, -3.28], [0.0, 4.639, -3.28], [4.639, 0.0, -3.28], [4.639, 4.639, -3.28], [0.0, 2.32, -1.64], [0.0, 6.959, -1.64], [4.639, 2.32, -1.64], [4.639, 6.959, -1.64], [2.32, 6.959, 0.0], [2.32, 2.32, 0.0], [6.959, 6.959, 0.0], [6.959, 2.32, 0.0], [2.32, 9.278, 1.64], [2.32, 4.639, 1.64], [6.959, 9.278, 1.64], [6.959, 4.639, 1.64], [4.639, 4.639, 3.28], [4.639, 0.0, 3.28], [9.278, 4.639, 3.28], [9.278, 0.0, 3.28], [4.639, 6.959, 4.92], [4.639, 2.32, 4.92], [9.278, 6.959, 4.92], [9.278, 2.32, 4.92], [6.982, 2.306, 6.481], [6.948, 6.883, 6.622], [2.291, 2.397, 6.57], [2.331, 6.873, 6.617], [6.923, 0.064, 8.164], [2.019, 0.036, 8.117], [7.115, 4.49, 8.216], [2.472, 4.592, 8.314], [4.408, 0.25, 9.546], [4.932, 3.682, 10.002], [0.12, 4.983, 9.965], [9.093, 0.458, 10.011], [5.216, 6.864, 10.25], [0.562, 3.08, 11.888], [3.814, 5.437, 11.913], [0.633, 7.744, 11.935], [3.917, 1.021, 11.958], [9.198, 5.438, 12.812], [4.776, 7.85, 12.734], [4.724, 3.272, 12.846], [9.137, 0.828, 12.795], [6.921, 2.041, 13.137], [6.953, 4.362, 13.222], [6.941, 8.995, 13.182], [7.007, 6.67, 13.195], [2.291, 2.276, 13.527], [2.293, 6.457, 13.543], [2.312, 8.995, 13.496], [4.943, 5.56, 14.251], [4.908, 0.889, 14.297], [8.939, 3.177, 14.296], [8.998, 7.811, 14.312], [3.814, 7.813, 15.151], [3.773, 3.405, 15.145], [0.811, 0.906, 15.168], [0.816, 5.343, 15.162], [7.669, 0.866, 15.585], [7.647, 5.531, 15.618], [6.221, 7.856, 15.618], [6.227, 3.179, 15.609], [1.544, 7.85, 16.261], [1.575, 3.176, 16.304], [3.071, 0.888, 16.253], [3.028, 5.55, 16.302], [8.463, 7.833, 16.823], [8.468, 3.21, 16.817], [5.424, 0.89, 16.814], [5.41, 5.509, 16.802], [0.184, 0.875, 17.643], [0.198, 5.523, 17.667], [4.417, 7.848, 17.642], [4.41, 3.201, 17.634], [2.302, 2.039, 18.502], [2.304, 6.687, 18.504], [6.94, 9.001, 18.504], [6.936, 4.362, 18.477], [2.303, 9.002, 18.484], [2.304, 4.363, 18.519], [6.946, 2.043, 18.497], [6.931, 6.679, 18.489], [0.205, 3.202, 19.338], [0.209, 7.843, 19.333], [4.396, 0.886, 19.326], [4.399, 5.518, 19.334], [8.482, 0.883, 20.165], [8.475, 5.526, 20.159], [5.4, 3.198, 20.158], [5.397, 7.844, 20.162], [3.04, 3.203, 20.75], [3.036, 7.843, 20.743], [1.563, 0.883, 20.742], [1.563, 5.522, 20.749], [6.254, 0.878, 21.387], [6.252, 5.517, 21.383], [7.623, 3.209, 21.383], [7.625, 7.844, 21.382], [3.854, 0.888, 21.802], [3.853, 5.531, 21.805], [0.745, 3.193, 21.806], [0.747, 7.836, 21.806]]}}], "notes_on_the_results": {"notes": ["at electron barriers under 0.12 eV the Fermi level is inside r²SCAN's own conduction band, whose electrons may hold the barrier up", "the search could add or remove atoms at the chemical potentials given, as if from a reservoir, and the interface energy includes what that gained; had the two crystals been their only source, with pure elements left over, the same cells would give 1.57 J/m², or less if those elements reacted in turn", "the calculated gap is 0.2 to 0.4 eV narrower than the measured one"]}, "run_times": ["structure search with the learned potential PET-MAD (144 atoms): 932 s on 16 vCPUs (AMD EPYC).", "r²SCAN relaxation in our DFT code (144 atoms): 487 s on 16 vCPUs (AMD EPYC).", "r²SCAN single point in our DFT code (144 atoms): 357 s on 60 vCPUs (AMD EPYC)."]}